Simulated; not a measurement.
{"formula": "HfTiFe2", "space_group": "Cmcm", "property": "relaxed structure and formation energy", "method": {"name": "r²SCAN", "program": "dft", "known_error": "On alloys and other crystals with few anions or none in our tests, it missed measured formation enthalpies by 0.05 eV per atom and volumes by 1.5% on average. Its competing phases and elements may have used any of our builds. Put on one zero, their energies agreed within 0.13 meV per atom in nine of ten, but about one magnetic run in fifty ended in another state."}, "notes": ["A learned potential took the relaxation's first steps, and DFT finished it. No distortion of lower symmetry was looked for, except any that an order of spins or orbitals brings, so the crystal may be unstable against one.", "The values with spin–orbit coupling rest on a further run, with no atom moved. All the others leave it out.", "The hull is built from a list of measured and predicted phases of these elements, in the same method. Most of those were relaxed by a learned potential and then loosely by DFT, which in a few left the potential's cell as it was.", "In our tests the cohesive energies of 22 transition metals missed by 0.4 eV per atom on average, and a compound carries its elements' errors in proportion.", "The states at the Fermi level are averaged over about 0.1 eV.", "The formation energy is relative to hcp Hf, ω-Ti (lower in r²SCAN than its usual form) and ferromagnetic bcc Fe.", "Our list of phases has no other structure of this formula, so none was compared.", "r²SCAN puts the magnetic metals Cr, Fe and Co too low in energy beside many of their compounds, so one that has been made can seem unstable, most of all where that element is among its competing phases. In our tests, the formation energies of CoSb, Co₂P, Zr₂Co, HfCo₂, FeGe, FeSi and Cr₃Si lay about 0.1 to 0.2 eV per atom above measured ones, but those of Pt's alloys with Cr or Fe (CrPt₃, FePt, FePt₃ and Fe₃Pt) lay about as far below."], "values": {"formation_energy_eV_per_atom": -0.139, "energy_above_hull_meV_per_atom": 71, "cohesive_energy_eV_per_atom": 5.23, "band_gap_eV": 0.0, "states_at_fermi_level_per_eV_per_atom": 0.18, "unenhanced_sommerfeld_coefficient_mJ_per_K2_per_mol_of_atoms": 0.43, "density_g_per_cm3": 10.03, "volume_Å3_per_atom": 13.99, "magnetic_order": "none", "formation_energy_with_spin_orbit_eV_per_atom": -0.147, "band_gap_with_spin_orbit_eV": 0.0, "states_at_fermi_level_with_spin_orbit_per_eV_per_atom": 0.18, "dimensions_of_bonding": 3, "is_polar": false, "nearest_neighbours_Å": {"Ti–Fe": 2.57, "Hf–Fe": 2.6}, "neighbours": {"Hf": "8 Fe (2 at 2.60, 4 at 2.65 and 2 at 2.67 Å), 4 Ti at 3.04 Å and 2 Hf at 3.08 Å", "Ti": "8 Fe (2 at 2.57, 4 at 2.60 and 2 at 2.70 Å), 2 Ti at 2.98 Å and 4 Hf at 3.04 Å", "Fe": "4 Ti (1 at 2.57, 2 at 2.60 and 1 at 2.70 Å), 4 Hf (1 at 2.60, 2 at 2.65 and 1 at 2.67 Å) and 6 Fe at 2.96 to 3.12 Å"}, "lowest_mixture_of_other_formulas": [{"formula": "TiFe", "space_group": "Pm-3m", "share_of_atoms": 0.5, "formation_energy_eV_per_atom": -0.228, "structure_is_from": "the Materials Project"}, {"formula": "HfFe2", "space_group": "Fd-3m", "share_of_atoms": 0.375, "formation_energy_eV_per_atom": -0.256, "structure_is_from": "the Materials Project"}, {"formula": "Hf", "share_of_atoms": 0.125}], "energy_above_that_mixture_meV_per_atom": 71}, "structure": {"cell": {"a": 6.076, "b": 8.613, "c": 4.277}, "sites": [["Hf", "4c", 0, 0.1288, 0.25], ["Ti", "4c", 0, 0.6203, 0.25], ["Fe", "8g", 0.2432, 0.3766, 0.25]], "relaxed_in": "r²SCAN", "before_relaxation": {"source": "a calculated one from the Alexandria database", "space_group": "Cmcm", "cell": {"a": 6.094, "b": 8.651, "c": 4.303}, "sites": [["Hf", "4c", 0, 0.1289, 0.25], ["Ti", "4c", 0, 0.6201, 0.25], ["Fe", "8g", 0.243, 0.3767, 0.25]]}}, "notes_on_the_results": {"notes": ["No lower state came from starting with parallel or opposed spins.", "Its electrons could fill whole bands, but these overlap the next by at least 1.18 eV."]}, "run_times": {"relaxation_and_ground_state": ["The learned potential PET-OMat, first guess at the structure, which DFT may not use (8 atoms): 5 s on 4 vCPUs (AMD EPYC).", "r²SCAN single point, 10 runs (8 atoms): from 16 s (420 k-points, light settings) to 2.0 min (420 k-points, spin-polarised, light settings) on 4 vCPUs (Intel Xeon), summing to 8.6 min.", "r²SCAN single point, 8 runs (spin-polarised, light settings): from 20 s (8 atoms, 360 k-points) to 2.6 min (16 atoms, 210 k-points) on 16 vCPUs (Intel Xeon), summing to 6.7 min.", "r²SCAN relaxation, 5 runs (8 atoms): from 15 s (360 k-points, 5 steps) to 66 s (288 k-points, spin-polarised, 8 steps) on 16 vCPUs (Intel Xeon), summing to 3.5 min.", "r²SCAN single point, 2 runs (8 atoms, 360 k-points, spin-polarised, light settings): 72 to 80 s each on 4 vCPUs (Intel Xeon).", "r²SCAN single point with band energies (8 atoms, 420 k-points, bands at 346 k-points): 21 s on 16 vCPUs (Intel Xeon).", "r²SCAN single point with density of states (8 atoms, 216 k-points, 1,728-point k-mesh for the density of states): 16 s on 16 vCPUs (Intel Xeon).", "r²SCAN+SOC single point with density of states (8 atoms, 216 k-points, 1,728-point k-mesh for the density of states): 40 s on 16 vCPUs (Intel Xeon).", "Together these used 3.8 vCPU-hours."]}}